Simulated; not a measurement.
{"formula": "Sc6Sb2AsSe3", "space_group": "C2/m", "property": "electric field gradients and quadrupole couplings", "method": {"name": "r²SCAN", "program": "dft", "known_error": "In our tests on 74 crystals, 83 quadrupole couplings of various elements lay typically 10% from the measured ones, and within 25% four times in five, though small ones can be far off."}, "notes": ["The gradients are for atoms at rest. Vzz is the tensor's principal value of largest size. A coupling is the size of eQVzz/h, for the isotope's tabulated quadrupole moment Q (Stone, IAEA, INDC(NDS)-0833, 2021). A site's number counts its element's sites in the structure's order.", "Spin–orbit coupling is left out, which can move the gradients at and beside Sb. In our tests it moved some heavy elements' by next to nothing, and Bi's in Bi₂Se₃ by over half."], "caution": "Some of these results are doubtful; see the notes after them.", "values": {"sites": {"Sc1": {"Vzz_1e21_V_per_m2": 0.81, "asymmetry": 0.1, "isotope": "45Sc", "quadrupole_coupling_size_MHz": 4.3, "highest_NQR_line_MHz": 0.92}, "Sc2": {"Vzz_1e21_V_per_m2": -0.04, "asymmetry": 0.5, "isotope": "45Sc", "quadrupole_coupling_size_MHz": 0.238, "highest_NQR_line_MHz": 0.05}, "Sc3": {"Vzz_1e21_V_per_m2": -0.59, "asymmetry": 0.67, "isotope": "45Sc", "quadrupole_coupling_size_MHz": 3.15, "highest_NQR_line_MHz": 0.644}, "Sb": {"Vzz_1e21_V_per_m2": -0.94, "asymmetry": 0.15, "isotope": "121Sb", "quadrupole_coupling_size_MHz": 12.3, "highest_NQR_line_MHz": 3.68}, "As": {"Vzz_1e21_V_per_m2": -1.14, "asymmetry": 0.65, "Vzz_axis": "at 17° to its shortest bond (to Sc)", "isotope": "75As", "quadrupole_coupling_size_MHz": 8.59, "highest_NQR_line_MHz": 4.59}, "Se1": {"Vzz_1e21_V_per_m2": -3.82, "asymmetry": 0.37}, "Se2": {"Vzz_1e21_V_per_m2": -2.26, "asymmetry": 0.71}}}, "structure": {"cell": {"a": 17.339, "b": 3.953, "c": 7.96, "beta": 103.2}, "sites": [["Sc", "4i", 0.1589, 0, 0.0715], ["Sc", "4i", 0.1606, 0, 0.5925], ["Sc", "4i", 0.4979, 0, 0.234], ["Sb", "4i", 0.3321, 0, 0.6642], ["As", "2a", 0, 0, 0], ["Se", "2c", 0, 0, 0.5], ["Se", "4i", 0.3322, 0, 0.1637]], "relaxed_in": "r²SCAN", "starting_structure": "a calculated one from the Alexandria database"}, "ground_state": {"method": "r²SCAN", "program": "dft", "energy_above_hull_meV_per_atom": 37, "magnetic_order": "none"}, "notes_on_the_results": {"notes": ["By Löwdin's projections, As's p orbital along the axis of Vzz holds 1.39 electrons, and the two across it 1.39 each on average. These counts move charge from anions to cations, so they compare only between sites with like neighbours, and to about 0.03 electron. In our tests an imbalance of under 0.2 electron followed the gradient poorly.", "At Sc1, Sc2, Sc3, Sb, Se1 and Se2, a coarser mesh of k-points may change the gradient by up to a quarter, or by 0.04 × 10²¹ V/m² where it is small."]}, "run_times": {"this_property": ["r²SCAN single point with electric field gradients, 2 runs (12 atoms): 23 s (405 k-points) and 34 s (756 k-points) on 16 vCPUs (AMD EPYC).", "r²SCAN single point (12 atoms, 405 k-points): 28 s on 16 vCPUs (AMD EPYC).", "Together these used 23 vCPU-minutes."]}}